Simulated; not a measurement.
{"kind": "a ferroelectric domain wall in a random alloy", "material": "Al₀.₉₅₄B₀.₀₄₆N", "phase": "wurtzite (P6₃mc), whose non-polar parent has flat hexagonal layers. That phase is assumed, and needn't be the stable one, nor switch in practice", "condition": "on its own relaxed lattice", "wall": "180° wall on (10-10), the zigzag inversion boundary IDB*", "method": "Plane-wave PAW DFT at 0 K, with no applied field and no zero-point energy, in the DFT code, whose builds are named with the runs below. The main method is r²SCAN+rVV10, on whose forces the structures were relaxed. The periodic cell has 216 sites and two walls, and is 24 Å long. It holds one random arrangement (number 2), with the guests spread evenly over the planes, and its lattice is the single domain's, relaxed in the host's shape. The wall's energy is the mean of four walls, from two cells in which the domains have changed places, so that the alloy's local preference for either domain cancels. One wall was then put at four places, 2.7 Å apart, which climbing elastic bands join, with the wall held flat, so that all the rows of atoms in one plane reverse together. A wall that moves row by row meets lower barriers. The learned potential PET-MAD proposed starts and steps. It relaxed 6 shaken copies of each single domain, 11 of each place of the wall and several starting paths for each band, and DFT tried the lowest. A copy of a single domain in which a row had reversed wasn't counted, though in a rich alloy one can be lower. The values in r²SCAN, PBEsol, LDA and HSE06 are single points on the main method's structures, stretched as each one's lattice of the pure host is, which tend to agree better than separate relaxations would. In a rich alloy the pure host's stretch leaves the other methods under stress. The DFT code's energies are on a shifted 2×2×1 k-mesh, at a cutoff of 540 eV (510 in HSE06). Its search for lower electronic states was on for each of those points, which were closed shells, without spin.", "numerical_checks": "One arrangement in a small cell is only a sample. Along one series of AlScN the wall's energy strayed from a smooth trend by up to about 20%. Barriers hold only for the cell that is named, since in AlN eight lone defects' effects on one changed by 100% of their mean size, on average, in a cell of twice the area.", "series": ["The 180° wall on (10-10), the zigzag inversion boundary IDB*, in AlN alloyed with B, in arrangement 2, changing the share of its Al that is replaced", "The 180° wall on (10-10), the zigzag inversion boundary IDB*, in AlN with about 4% of its Al replaced, in arrangement 2, changing the guests"], "lab_check": "No measured barrier or binding energy was found, nor any directly measured wall energy, so those are unchecked. The main method met five of six marks on walls' structure and gap, which were set beforehand. At GaN's (10-10) wall one domain's Ga layers lie 7.5 pm along c from the other's N layers, against a measured 8 ± 1 (7% less), and the wall expands by 4.7 pm, against 0 ± 4, which is the miss (1.7% of the planes' spacing; Labat et al., doi:10.1021/acsnano.5b03857). That plane is lower than (11-20), as is seen. The gap there is unchanged within 0.4%, where luminescence suggests a fall of 0.55% (arXiv:1607.04036). That met its mark only barely, so small changes of a gap shouldn't be trusted. In GaN with 31% Sc, the steps between facing columns are 2% larger for the metals, and 15% smaller for N, than those imaged in a film that its authors modelled at that share (arXiv:2312.08645).", "wall_energy_mJ_per_m2": {"r²SCAN+rVV10": 242, "r²SCAN": 229, "PBEsol": 241, "LDA": 255, "HSE06": 233}, "mean_barrier_of_the_three_steps_in_both_directions_mJ_per_m2": {"r²SCAN+rVV10": 517, "r²SCAN": 516, "PBEsol": 474, "LDA": 500, "HSE06": 510}, "agreement": "The methods agree on the sign of the wall's energy, and span 10% of the largest value. The methods agree on the sign of the mean barrier to one step of the wall, and span 8% of the largest value.", "frame": "The wall lies in the xy plane, with the domain A above it and B below, and a step moves it upwards, so that B grows. From the non-polar parent, A's cations are shifted against its anions towards +x, and B's towards −x, and at a 90° wall both towards +z as well. A row is a line of atoms along x.", "steps": [{"band": 1, "cations_in_the_rows_that_reverse": {"Al": 11, "B": 1}, "barrier_upwards_and_downwards_eV": {"r²SCAN+rVV10": [2.75, 2.963], "r²SCAN": [2.738, 2.965], "PBEsol": [2.55, 2.718], "LDA": [2.654, 2.814], "HSE06": [2.711, 2.923]}}, {"band": 2, "cations_in_the_rows_that_reverse": {"Al": 11, "B": 1}, "barrier_upwards_and_downwards_eV": {"r²SCAN+rVV10": [2.966, 2.747], "r²SCAN": [2.968, 2.735], "PBEsol": [2.72, 2.547], "LDA": [2.817, 2.652], "HSE06": [2.926, 2.708]}}, {"band": 3, "cations_in_the_rows_that_reverse": {"Al": 12}, "barrier_upwards_and_downwards_eV": {"r²SCAN+rVV10": [3.162, 3.077], "r²SCAN": [3.166, 3.083], "PBEsol": [2.921, 2.827], "LDA": [3.027, 2.932], "HSE06": [3.124, 3.034]}}], "in_r²SCAN+rVV10": {"lattice_Å": {"a": 3.08, "c": 4.937}, "shift_between_the_domains_as_a_share_of_the_pure_host's": 0.995, "wall's_area_in_the_cell_Å2": 91.2, "pure_host's_wall_energy_mJ_per_m2": 257, "bonds_and_charges": {"about": "An ion's neighbours are the counter-ions within 1.27 times the mean of its three shortest bonds.", "in_a_single_domain": {"Al": {"ions_by_number_of_neighbours": {"4": 103}, "shortest_mean_longest_bond_Å": [1.846, 1.886, 1.941], "least_and_most_Bader_charge": [2.49, 2.5]}, "N": {"least_and_most_Bader_charge": [-2.51, -2.4]}, "B": {"ions_by_number_of_neighbours": {"4": 5}, "shortest_mean_longest_bond_Å": [1.635, 1.665, 1.681], "least_and_most_Bader_charge": [2.19, 2.2]}}, "within_2.9_Å_of_the_walls": {"Al": {"ions_by_number_of_neighbours": {"4": 45}, "shortest_mean_longest_bond_Å": [1.83, 1.88, 1.935], "least_and_most_Bader_charge": [2.49, 2.51]}, "N": {"least_and_most_Bader_charge": [-2.51, -2.41]}, "B": {"ions_by_number_of_neighbours": {"4": 3}, "shortest_mean_longest_bond_Å": [1.639, 1.656, 1.673], "least_and_most_Bader_charge": [2.2, 2.2]}}}}, "gap_on_the_k-mesh,_which_misses_Γ,_in_a_single_domain_and_with_the_walls_eV": {"r²SCAN+rVV10": [5.62, 5.48], "HSE06": [6.38, 6.25]}, "structure_in_r²SCAN+rVV10": {"about": "The atoms within 2.9 Å of the plane where the domains were joined, in Å.", "cell": [[9.874, 0.0, 0.0], [0.0, 9.24, 0.0], [0.005, 1.538, 24.054]], "atoms": ["Al -0.384 6.157 -1.782", "N 2.686 6.156 -1.798", "Al -0.412 0.051 -1.761", "N 2.733 0.014 -1.806", "Al -0.430 3.037 -1.742", "N 2.732 3.075 -1.786", "Al 4.567 6.133 -1.736", "N 7.606 6.143 -1.768", "Al 4.615 0.017 -1.819", "N 7.554 0.188 -1.700", "Al 4.612 3.096 -1.725", "N 7.538 2.915 -1.666", "Al 2.126 7.714 -0.950", "N 0.194 7.720 -0.937", "Al 2.133 1.541 -0.939", "N 0.258 1.541 -0.918", "Al 2.109 4.609 -0.942", "N 0.174 4.604 -0.933", "Al 7.058 7.750 -0.939", "N 5.154 7.707 -0.958", "B 6.969 1.542 -0.941", "N 5.331 1.535 -0.995", "Al 7.005 4.580 -0.875", "N 5.112 4.623 -0.722", "Al 0.328 7.693 0.933", "N 2.258 7.688 0.921", "Al 0.342 1.552 0.936", "N 2.276 1.556 0.927", "Al 0.319 4.617 0.932", "N 2.193 4.617 0.910", "Al 5.264 7.656 0.903", "N 7.170 7.699 0.914", "Al 5.318 1.579 0.860", "N 7.213 1.539 0.705", "B 5.355 4.621 0.924", "N 6.993 4.624 0.979", "Al 2.832 9.244 1.781", "N -0.232 9.246 1.793", "Al 2.880 3.122 1.736", "N -0.282 3.085 1.784", "Al 2.864 6.115 1.736", "N -0.281 6.151 1.785", "Al 7.758 9.262 1.706", "N 4.716 9.254 1.753", "Al 7.710 3.065 1.714", "N 4.788 3.245 1.655", "Al 7.710 6.155 1.778", "N 4.770 5.979 1.672"]}, "run_times": ["r²SCAN+rVV10 relaxation of the unit cell, with starts or steps proposed by the learned potential PET-MAD, and its Berry phases (4 atoms): 26 s on 8 vCPUs (AMD EPYC).", "r²SCAN+rVV10 relaxations and elastic bands of a clean wall in the DFT code, with starts or steps proposed by the learned potential PET-MAD (36 atoms): 259 s on 8 vCPUs (AMD EPYC).", "r²SCAN+rVV10 single points, with a search for lower electronic states (36 atoms): 39 s on 8 vCPUs (AMD EPYC).", "r²SCAN+rVV10 relaxations of the alloy's two single domains, in the DFT code, with starts or steps proposed by the learned potential PET-MAD (216 atoms): 187 s on 16 vCPUs (AMD EPYC).", "r²SCAN+rVV10 relaxations of the alloy with the wall at one place, in the DFT code, with starts or steps proposed by the learned potential PET-MAD, 5 runs (216 atoms): 86 to 179 s each on 16 vCPUs (AMD EPYC).", "r²SCAN+rVV10 elastic bands of one step of the wall, in the DFT code, with starts or steps proposed by the learned potential PET-MAD, 3 runs (216 atoms): 651 to 774 s each on 16 vCPUs (AMD EPYC).", "r²SCAN+rVV10 single points, with a search for lower electronic states (216 atoms): 273 s on 16 vCPUs (AMD EPYC).", "r²SCAN relaxation of the unit cell, with starts or steps proposed by the learned potential PET-MAD, and its Berry phases (4 atoms): 22 s on 8 vCPUs (AMD EPYC).", "r²SCAN single points, with a search for lower electronic states (216 atoms): 219 s on 16 vCPUs (AMD EPYC).", "PBEsol relaxation of the unit cell, with starts or steps proposed by the learned potential PET-MAD, and its Berry phases (4 atoms): 20 s on 8 vCPUs (AMD EPYC).", "PBEsol single points, with a search for lower electronic states (216 atoms): 146 s on 16 vCPUs (AMD EPYC).", "LDA relaxation of the unit cell, with starts or steps proposed by the learned potential PET-MAD, and its Berry phases (4 atoms): 17 s on 8 vCPUs (AMD EPYC).", "LDA single points, with a search for lower electronic states (216 atoms): 132 s on 16 vCPUs (AMD EPYC).", "HSE06 relaxation of the unit cell, with starts or steps proposed by the learned potential PET-MAD (4 atoms): 19 s on 8 vCPUs (AMD EPYC).", "HSE06 single points, with a search for lower electronic states (216 atoms): 104 s on one H200."]}